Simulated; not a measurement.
{"formula": "KMnF3", "space_group": "Pnma", "property": "band gap and magnetic moments under pressure", "method": {"name": "r²SCAN+U (U = 1.7 eV on Mn), from cells of slightly less and more volume with the shape and atoms relaxed, at 0 K", "program": "dft", "known_error": "In our tests of r²SCAN on nine mostly stiff crystals without moments, the gap's dE/d ln V was on average 1.0 eV from the measured one and its dE/dP 7 meV per GPa, though a soft crystal's error per GPa can be many times that, and those tests say nothing of a magnet's slopes."}, "notes": ["The remaining notes are on the crystal's structure and ground state.", "In our tests on five chlorides and bromides, the gap in r²SCAN with a U was up to 1.5 eV too narrow. We have tested no fluoride, whose gap may be several eV too narrow.", "r²SCAN+U can choose the wrong magnetic order, or give one to a crystal that really has none."], "caution": "Some of these results are doubtful; see the notes after them.", "values": {"gap_slope_with_pressure_meV_per_GPa": 5.3, "gap_slope_with_log_volume_eV": -0.35, "least_direct_gap_slope_with_log_volume_eV": -0.65, "log_moment_slope_with_log_volume": 0.06, "hydrostatic_bulk_modulus_GPa": 66.6}, "measured": ["Measured on KMnF3 (perovskite, Pm-3m): bulk modulus 63.22 GPa (single crystal, 298 K, isothermal, ultrasonic pulse).", "Measured on KMnF3 (perovskite, Pm-3m): bulk modulus 64.89 GPa (single crystal, 298 K, adiabatic, ultrasonic pulse)."], "structure": {"cell": {"a": 5.898, "b": 8.363, "c": 5.916}, "sites": [["K", "4c", 0.0125, 0.25, 0.4984], ["Mn", "4a", 0, 0, 0], ["F", "4c", 0.4958, 0.25, 0.5393], ["F", "8d", 0.2271, 0.5201, 0.7272]], "relaxed_in": "r²SCAN+U (U = 1.7 eV on Mn)", "starting_structure": "a calculated one from the Materials Project"}, "ground_state": {"method": "r²SCAN+U", "program": "dft", "energy_above_hull_meV_per_atom": 0, "band_gap_eV": 4.17, "magnetic_order": "antiferromagnetic"}, "notes_on_the_results": {"notes": ["With 2% less and more volume (steps of 0.02 in ln V), and the shape and atoms relaxed, in the same magnetic order, the pressure changes by +1.39 and −1.27 GPa, which is a bulk modulus of 66.6 GPa. Each 1% of volume changes a by 0.37%, b by 0.30% and c by 0.33%.", "The r²SCAN+U gap changes by +8 meV when squeezed and by −6 meV when stretched, so dE/d ln V is −0.35 eV and dE/dP is 5.3 meV per GPa.", "The least direct gap changes by +14 meV when squeezed and by −12 meV when stretched, so its dE/d ln V is −0.65 eV and its dE/dP is 9.8 meV per GPa.", "The integral of the spin density's size, which is 0.97 μB per atom, changes by −0.12% when squeezed and by +0.11% when stretched, so d ln m/d ln V is 0.06.", "Its elastic constants didn't settle whether the structure is mechanically stable, and these results are for it with its symmetry kept.", "A slope of under 1 eV in the volume is within the method's error, so even its sign is unsure.", "The remaining notes are on the crystal's structure and ground state.", "The crystal's relaxation began in space group P2_1/m with 20 atoms in the primitive cell, and ended within 0.03 Å of the higher symmetry of space group Pnma."]}, "run_times": {"this_property": ["r²SCAN+U relaxation in a fixed cell, 11 runs (20 atoms, 150 k-points, spin-polarised): from 26 s (3 steps) to 96 s (4 steps) on 16 vCPUs, summing to 13 min.", "r²SCAN+U single point with band energies, 3 runs (20 atoms, 150 k-points, spin-polarised): from 20 s (bands at 37 k-points) to 40 s (bands at 38 k-points) on 16 vCPUs, summing to 80 s.", "Together these used 3.7 vCPU-hours."]}}